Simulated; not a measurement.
{"material": "TiPt₃ on GaN(10-10)", "family": "contacts to nitride semiconductors", "design": {"semiconductor": "GaN", "face": "(10-10)", "contact": "TiPt3"}, "name": "TiPt₃ on GaN(10-10)", "semiconductor": "GaN", "semiconductor_face": "(10-10)", "contact": "TiPt3", "contact_structure": "relaxed from COD 1539263", "contact_space_group": "Pm-3m", "spin": "none, so any magnetic order is left out", "terminating_element": null, "segregated_element": null, "method": "Periodic cells of alternating semiconductor and contact, each with two interfaces and its own orientation of the contact, which takes the strain. The learned potential PET-MAD chose each cell's endings and arrangement. Our DFT code then relaxed all but the semiconductor's middle in r²SCAN (PAW, 480 eV). A barrier joins r²SCAN's Fermi level to the bulk's HSE06 band edges through the electrostatic potential in that middle, with spin–orbit coupling in the valence edge. It and the interface energy are means of the cell's two interfaces. The interface energy is against the bulk semiconductor and the strained contact, whose strain energy is the learned potential's, at the chemical potentials given, which are in the middle of any range that is left free, and against the pure element for any added atoms. That with no reservoir has each cell at the potentials that favour it least, of those that the two crystals allow. A relaxation has settled once its forces are under 0.12 eV/Å and the next step promises under 0.03 eV, or once they are under 0.35 eV/Å and two steps have gained under 0.03 eV.", "check_against_measurements": {"summary": "This method failed its comparison with measurements on such contacts. Against published electron barriers of 13 contacts on GaN and AlN, it was 1.16 eV off (root mean square), though studies of n-type and p-type layers differ by more than that among themselves. Within one study, the difference between two contacts was 1.00 eV off, which is worse than the 0.42 eV of predicting none. AlGaN₂, BN, most compounds and interface energies are unchecked. That comparison came before the search was made to favour stoichiometric faces, and a rerun of most of its cases was still worse than predicting none. The calculated gaps of GaN and AlN are 3.15 and 5.61 eV, against a measured 3.43 (Liu et al., MRS Proceedings) and 6.02 (Physical Review B 82, 075208, 2010). So these values are this method's, and aren't known to be a real contact's.", "properties": {}}, "notes": ["with one cell, the barrier is that of the arrangement found, and another search could give a different one", "every interface is clean and at 0 K; the search lets the outer 3 to 4 Å of each crystal mix, which for a reactive metal can take up most or all of the contact, as that may be only 11 Å thick", "the search is short and can miss the lowest arrangement, and the barriers have no image lowering or band bending", "the k-mesh is shifted to leave out the zone's centre, so states at a band's very edge aren't sampled; a negative barrier means that the Fermi level lies in the band, and its size is rough", "VASP supplied the band edges' small steps from the k-mesh to the true extrema, and the spin–orbit shift", "in choosing the cells, any more or less N than a stoichiometric face has was priced at whichever end of the semiconductor's range of chemical potentials favours it least"], "electron_barrier_eV": 1.12, "hole_barrier_eV": 2.03, "hse06_band_gap_eV": 3.15, "interface_energy_J_per_m2": 1.32, "interface_energy_with_no_reservoir_J_per_m2": 2.02, "values_are": "means over the cells", "cells_without_a_result": 0, "barrier_standard_error_eV": 0.27, "barrier_standard_error_is": "from the 0.27 eV by which such a contact's cells usually scatter", "chemical_potentials_against_the_elements_eV": {"Ga": -0.65, "N": -0.65, "Ti": -1.84, "Pt": -0.61}, "cells": [{"contact_face": "(111)", "contact_strains_percent": [-0.4, -6.3], "area_angstrom2": 49.7, "formula": "Ga49N48Pt33Ti13", "electron_barrier_eV": 1.12, "hole_barrier_eV": 2.03, "interface_energy_J_per_m2": 1.32, "k_mesh": [6, 4, 1], "largest_force_eV_per_angstrom": 0.085, "relaxation_settled": true, "thickest_mixed_layer_angstrom": 0.9, "contact_atoms": 46, "contact_atoms_over_3.6_angstrom_from_the_semiconductors": 28, "structure_from_the_learned_potential": {"lattice_angstrom": [[0.0, 5.194, 0.0], [-9.565, 0.0, 0.0], [3.877, 0.847, 36.748]], "species": ["Ti", "Ti", "Pt", "Pt", "Pt", "Pt", "Pt", "Pt", "Pt", "Ga", "Pt", "Pt", "Pt", "Pt", "Ti", "Ti", "Ga", "Ga", "N", "Ga", "N", "N", "Ga", "N", "N", "Ga", "N", "Ga", "N", "Ga", "Ga", "N", "Ga", "N", "N", "N", "Ga", "Ga", "N", "Ga", "Ga", "N", "Ga", "N", "Ga", "N", "Ga", "N", "Ga", "N", "Ga", "N", "Ga", "N", "Ga", "N", "Ga", "N", "Ga", "N", "Ga", "N", "Ga", "N", "Ga", "N", "Ga", "N", "Ga", "N", "Ga", "N", "Ga", "N", "Ga", "N", "Ga", "N", "Ga", "N", "Ga", "N", "Ga", "N", "Ga", "N", "Ga", "N", "Ga", "Ga", "Ga", "N", "N", "N", "Ga", "N", "N", "Ga", "N", "Ga", "N", "Ga", "Ga", "N", "N", "Ga", "N", "N", "N", "Ga", "Ga", "Ga", "Ti", "Ti", "Ti", "Pt", "Pt", "Pt", "Pt", "Pt", "Pt", "Pt", "Pt", "Pt", "Pt", "Ti", "Ti", "Pt", "Pt", "Pt", "Pt", "Ti", "Ti", "Pt", "Pt", "Pt", "Pt", "Pt", "Pt", "Ti", "Ti", "Pt", "Pt"], "cartesian_positions_angstrom": [[-2.268, 3.064, -15.212], [-7.112, 0.488, -14.96], [-4.741, 1.76, -15.042], [-2.295, 0.479, -15.047], [-9.546, 4.324, -14.821], [-4.687, 4.337, -14.966], [-7.094, 3.058, -14.804], [-9.457, 1.724, -14.763], [-3.026, 2.224, -12.896], [-3.086, 4.688, -12.818], [-7.788, 4.621, -12.682], [-5.302, 0.58, -12.605], [-0.832, 0.51, -12.433], [-7.903, 2.018, -12.034], [-5.402, 3.144, -11.964], [-0.802, 3.134, -11.897], [-7.975, 5.235, -10.19], [-4.847, 0.126, -10.195], [-4.855, 3.264, -10.141], [-1.536, 0.082, -10.107], [-8.001, 3.211, -10.122], [-1.507, 3.253, -10.096], [-3.184, 2.62, -9.298], [-3.199, 0.66, -9.269], [-6.403, 0.642, -9.159], [-6.435, 2.584, -9.16], [-9.529, 0.635, -9.125], [-9.518, 2.572, -9.107], [-3.191, 3.233, -7.432], [-3.195, 5.196, -7.397], [-6.382, 5.189, -7.338], [-6.387, 3.234, -7.344], [-9.554, 5.185, -7.31], [-9.556, 3.234, -7.309], [-4.773, 0.639, -6.453], [-1.612, 0.637, -6.45], [-4.771, 2.598, -6.456], [-1.614, 2.596, -6.444], [-7.964, 0.637, -6.409], [-7.964, 2.587, -6.398], [-4.779, 0.003, -4.603], [-4.78, 3.237, -4.616], [-1.599, 0.002, -4.6], [-1.6, 3.238, -4.61], [-7.969, -0.001, -4.578], [-7.97, 3.241, -4.584], [-6.377, 2.599, -3.682], [-6.377, 0.642, -3.682], [-3.188, 2.599, -3.682], [-3.188, 0.642, -3.682], [0.0, 2.599, -3.682], [0.0, 0.642, -3.682], [-3.188, 0.002, -1.841], [-3.188, 3.239, -1.841], [0.0, 0.002, -1.841], [0.0, 3.239, -1.841], [-6.377, 0.002, -1.841], [-6.377, 3.239, -1.841], [-4.783, 2.599, -0.92], [-4.783, 0.642, -0.92], [-1.594, 2.599, -0.92], [-1.594, 0.642, -0.92], [-7.971, 2.599, -0.92], [-7.971, 0.642, -0.92], [-1.594, 0.002, 0.92], [-1.594, 3.239, 0.92], [-7.971, 0.002, 0.92], [-7.971, 3.239, 0.92], [-4.783, 0.002, 0.92], [-4.783, 3.239, 0.92], [-3.188, 2.599, 1.841], [-3.188, 0.642, 1.841], [0.0, 2.599, 1.841], [0.0, 0.642, 1.841], [-6.377, 2.599, 1.841], [-6.377, 0.642, 1.841], [0.0, 0.002, 3.682], [0.0, 3.239, 3.682], [-6.377, 0.002, 3.682], [-6.377, 3.239, 3.682], [-3.188, 0.002, 3.682], [-3.188, 3.239, 3.682], [-1.592, 2.605, 4.604], [-1.592, 0.645, 4.613], [-7.976, 2.6, 4.587], [-7.973, 0.643, 4.605], [-4.78, 2.596, 4.581], [-4.781, 0.642, 4.6], [-4.776, 5.185, 6.422], [-7.981, 5.197, 6.434], [-1.577, 5.208, 6.446], [-4.783, 3.233, 6.418], [-7.986, 3.243, 6.425], [-1.594, 3.249, 6.459], [-6.388, 2.58, 7.298], [-6.372, 0.626, 7.343], [-3.184, 0.647, 7.365], [-3.202, 2.607, 7.348], [-9.558, 0.663, 7.401], [-9.56, 2.625, 7.38], [-6.388, 3.205, 9.108], [-6.36, 5.143, 9.145], [-3.158, 5.204, 9.175], [-3.254, 3.241, 9.197], [-9.551, 3.312, 9.222], [-9.531, 0.068, 9.253], [-7.912, 0.707, 10.141], [-1.575, 0.77, 10.157], [-4.784, 0.502, 10.144], [-1.624, 2.802, 10.162], [-4.882, 2.492, 10.157], [-7.937, 2.724, 10.215], [-4.378, 4.736, 11.89], [-7.498, 0.397, 12.02], [-1.535, 0.813, 12.094], [-6.44, 3.181, 12.319], [-2.097, 3.562, 12.472], [-9.053, 3.697, 12.544], [-4.077, 1.808, 12.714], [-5.666, 5.223, 14.169], [-8.071, 1.366, 14.385], [-0.815, -0.042, 14.588], [-3.297, 3.956, 14.835], [-0.91, 2.545, 14.786], [-5.622, 2.614, 14.868], [-7.922, 3.958, 14.854], [-3.201, 1.262, 15.018], [-8.821, 0.02, 17.014], [-4.058, 2.609, 17.186], [-6.42, 3.955, 17.089], [-1.614, 1.29, 17.196], [-6.457, 1.288, 16.805], [-1.685, 3.901, 16.924], [-8.798, 2.606, 17.058], [-4.055, 0.009, 17.216], [-7.205, 2.62, 19.358], [-2.452, 0.029, 19.516], [-4.843, 1.322, 19.501], [-0.057, 3.931, 19.355], [-4.839, 3.906, 19.778], [-0.045, 1.323, 19.588], [-7.199, 0.034, 19.36], [-2.464, 2.639, 19.45]]}, "structure_relaxed_in_r2scan": {"lattice_angstrom": [[0.0, 5.194, 0.0], [-9.565, 0.0, 0.0], [3.874, 0.802, 36.702]], "species": ["Ti", "Ti", "Pt", "Pt", "Pt", "Pt", "Pt", "Pt", "Pt", "Ga", "Pt", "Pt", "Pt", "Pt", "Ti", "Ti", "Ga", "Ga", "N", "Ga", "N", "N", "Ga", "N", "N", "Ga", "N", "Ga", "N", "Ga", "Ga", "N", "Ga", "N", "N", "N", "Ga", "Ga", "N", "Ga", "Ga", "N", "Ga", "N", "Ga", "N", "Ga", "N", "Ga", "N", "Ga", "N", "Ga", "N", "Ga", "N", "Ga", "N", "Ga", "N", "Ga", "N", "Ga", "N", "Ga", "N", "Ga", "N", "Ga", "N", "Ga", "N", "Ga", "N", "Ga", "N", "Ga", "N", "Ga", "N", "Ga", "N", "Ga", "N", "Ga", "N", "Ga", "N", "Ga", "Ga", "Ga", "N", "N", "N", "Ga", "N", "N", "Ga", "N", "Ga", "N", "Ga", "Ga", "N", "N", "Ga", "N", "N", "N", "Ga", "Ga", "Ga", "Ti", "Ti", "Ti", "Pt", "Pt", "Pt", "Pt", "Pt", "Pt", "Pt", "Pt", "Pt", "Pt", "Ti", "Ti", "Pt", "Pt", "Pt", "Pt", "Ti", "Ti", "Pt", "Pt", "Pt", "Pt", "Pt", "Pt", "Ti", "Ti", "Pt", "Pt"], "cartesian_positions_angstrom": [[-2.265, 3.13, -15.182], [-7.103, 0.581, -14.872], [-4.772, 1.836, -15.008], [-2.322, 0.551, -15.073], [-9.564, 4.408, -14.857], [-4.69, 4.41, -14.975], [-7.118, 3.158, -14.838], [-9.46, 1.819, -14.664], [-3.036, 2.197, -12.901], [-3.121, 4.701, -12.853], [-7.851, 4.624, -12.683], [-5.339, 0.596, -12.591], [-0.862, 0.521, -12.418], [-7.941, 2.025, -11.978], [-5.404, 3.137, -11.971], [-0.838, 3.16, -11.96], [-7.961, 5.225, -10.186], [-4.841, 0.112, -10.196], [-4.848, 3.262, -10.145], [-1.537, 0.058, -10.102], [-7.976, 3.218, -10.081], [-1.507, 3.248, -10.116], [-3.177, 2.614, -9.299], [-3.193, 0.653, -9.262], [-6.389, 0.635, -9.147], [-6.416, 2.575, -9.155], [-9.53, 0.629, -9.125], [-9.519, 2.567, -9.131], [-3.187, 3.234, -7.426], [-3.192, 5.195, -7.395], [-6.377, 5.183, -7.335], [-6.377, 3.232, -7.333], [-9.552, 5.179, -7.315], [-9.556, 3.23, -7.315], [-4.768, 0.637, -6.446], [-1.608, 0.635, -6.448], [-4.766, 2.593, -6.454], [-1.609, 2.592, -6.45], [-7.962, 0.634, -6.407], [-7.964, 2.584, -6.407], [-4.778, 0.001, -4.603], [-4.778, 3.237, -4.611], [-1.599, 0.001, -4.602], [-1.599, 3.237, -4.609], [-7.969, -0.003, -4.581], [-7.97, 3.239, -4.583], [-6.377, 2.599, -3.682], [-6.377, 0.642, -3.682], [-3.188, 2.599, -3.682], [-3.188, 0.642, -3.682], [0.0, 2.599, -3.682], [0.0, 0.642, -3.682], [-3.188, 0.002, -1.841], [-3.188, 3.239, -1.841], [0.0, 0.002, -1.841], [0.0, 3.239, -1.841], [-6.377, 0.002, -1.841], [-6.377, 3.239, -1.841], [-4.783, 2.599, -0.92], [-4.783, 0.642, -0.92], [-1.594, 2.599, -0.92], [-1.594, 0.642, -0.92], [-7.971, 2.599, -0.92], [-7.971, 0.642, -0.92], [-1.594, 0.002, 0.92], [-1.594, 3.239, 0.92], [-7.971, 0.002, 0.92], [-7.971, 3.239, 0.92], [-4.783, 0.002, 0.92], [-4.783, 3.239, 0.92], [-3.188, 2.599, 1.841], [-3.188, 0.642, 1.841], [0.0, 2.599, 1.841], [0.0, 0.642, 1.841], [-6.377, 2.599, 1.841], [-6.377, 0.642, 1.841], [0.0, 0.002, 3.682], [0.0, 3.239, 3.682], [-6.377, 0.002, 3.682], [-6.377, 3.239, 3.682], [-3.188, 0.002, 3.682], [-3.188, 3.239, 3.682], [-1.593, 2.602, 4.608], [-1.591, 0.644, 4.61], [-7.975, 2.597, 4.591], [-7.972, 0.642, 4.601], [-4.781, 2.594, 4.587], [-4.781, 0.639, 4.599], [-4.776, 5.176, 6.428], [-7.978, 5.189, 6.436], [-1.576, 5.2, 6.45], [-4.783, 3.225, 6.42], [-7.984, 3.237, 6.423], [-1.594, 3.243, 6.458], [-6.389, 2.573, 7.315], [-6.372, 0.621, 7.341], [-3.182, 0.639, 7.358], [-3.201, 2.596, 7.358], [-9.553, 0.658, 7.391], [-9.557, 2.615, 7.382], [-6.391, 3.193, 9.122], [-6.362, 5.131, 9.153], [-3.149, 5.185, 9.175], [-3.245, 3.227, 9.197], [-9.546, 3.298, 9.216], [-9.525, 0.054, 9.252], [-7.911, 0.701, 10.15], [-1.567, 0.751, 10.138], [-4.774, 0.499, 10.116], [-1.611, 2.77, 10.164], [-4.872, 2.492, 10.188], [-7.94, 2.715, 10.24], [-4.424, 4.766, 11.861], [-7.541, 0.389, 12.038], [-1.65, 0.738, 12.074], [-6.506, 3.187, 12.355], [-2.132, 3.506, 12.471], [-9.11, 3.739, 12.498], [-4.153, 1.841, 12.712], [-5.648, 5.222, 14.213], [-8.038, 1.386, 14.39], [-0.807, -0.012, 14.566], [-3.279, 3.968, 14.832], [-0.902, 2.568, 14.771], [-5.6, 2.614, 14.888], [-7.944, 3.974, 14.815], [-3.194, 1.288, 15.006], [-8.815, 0.049, 16.99], [-4.054, 2.634, 17.187], [-6.406, 3.995, 17.04], [-1.611, 1.314, 17.185], [-6.438, 1.328, 16.882], [-1.658, 3.925, 16.942], [-8.786, 2.639, 17.003], [-4.038, 0.03, 17.22], [-7.206, 2.642, 19.3], [-2.457, 0.064, 19.504], [-4.848, 1.361, 19.496], [-0.051, 3.946, 19.322], [-4.856, 3.933, 19.732], [-0.048, 1.346, 19.52], [-7.201, 0.055, 19.32], [-2.456, 2.671, 19.418]]}}], "notes_on_the_results": {"notes": ["the search could add or remove atoms at the chemical potentials given, as if from a reservoir, and the interface energy includes what that gained; had the two crystals been their only source, with pure elements left over, the same cells would give 2.02 J/m², or less if those elements reacted in turn"]}, "run_times": ["structure search with the learned potential PET-MAD (143 atoms): 1,100 s on 16 vCPUs (AMD EPYC).", "r²SCAN relaxation in our DFT code (143 atoms): 224 s on 16 vCPUs (AMD EPYC).", "r²SCAN single point in our DFT code (143 atoms): 1,364 s on 16 vCPUs (AMD EPYC)."]}